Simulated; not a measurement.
{"title": "A matched pair for the selective deposition of Al₂O₃: Al(iBu)₃, with BuSH as the inhibitor, on Cu(111) and on SiO₂", "precursor": "Al(iBu)₃ [triisobutylaluminium]", "inhibitor": "BuSH [butanethiol]", "co-reactant": "H₂O [water]", "series": ["Selective deposition: Al(iBu)₃ [triisobutylaluminium], after BuSH [butanethiol], on two surfaces. The first is each member in turn, and the second is amorphous SiO₂ with 4.1 OH per nm²", "Selective deposition: each precursor, after BuSH [butanethiol], on two surfaces. The first is bare Cu(111), and the second is amorphous SiO₂ with 4.1 OH per nm²"], "method": "Plane-wave PAW DFT, on periodic slabs. Learned potentials quenched any glass and proposed the poses and paths, and r²SCAN+rVV10 refined the lowest, so it gives the structures, bond lengths and charges. The other functionals' energies are single points on those structures, with hybrids only where the slab has a gap. A lower pose or path may exist, and only a few sorts of first reaction were searched. On a layer those were up to three sorts at what is left of the surface, and one attack on the inhibitor.", "known_errors": "Such calculations failed our test of whether they predict a measured selectivity. A kinetic rule, which we fixed beforehand, turned their energies into a call of growth on one surface, on the other, or with no selectivity. It was right for 22 of 50 published cases (44%), where always saying “no selectivity” is right for 25. Of the 25 selective cases it got 6 and had 3 backwards, and it called 9 of the other 25 selective. Where all the functionals agreed it was right for 19 of 38. On 24 further cases it got 11, as does that same guess. This tests the slabs, the energies and that rule together, and says nothing of any one energy's accuracy. The simpler comparisons of rates that are given here weren't tested themselves, and neither they nor the methods' agreement should be read as a forecast of whether or where a film grows. Each surface is one small, ideal patch, which is taken to stay as it is. A rate is that of the most reactive site that was found, however scarce, so a face with few such sites can seem as reactive as one with many. Steps, grain boundaries, dirt, later reactions, the precursor's decomposition in the gas and the growth of nuclei are left out, so a ratio of first steps' rates isn't a film's selectivity. This method's transition states missed our check against measurements: r²SCAN+rVV10 put 18 of 19, mostly of small molecules on silicon and metals, lower against the gas than experiments do, and was off by 0.38 eV on average (76% of their mean size, or 3.7 decades in a rate at 250 °C), and rev-vdW-DF2 by 0.30 eV (59%). A second check judged r²SCAN+rVV10's mean errors by pass marks that we fixed beforehand. Its measurements are mostly of small molecules, and its desorptions mostly of weakly bound ones, near 200 K. The 55 free-energy barriers to desorption from metals were 22% off, mostly too high, which passes, but is no better than guessing one value for all (rev-vdW-DF2 was 30% off, mostly too low, and misses). Without Au and Ag r²SCAN+rVV10's error is 32%, which would miss. The 31 on bare oxides and graphite were 18% off, which passes (rev-vdW-DF2 was 29% off, and misses). The 20 prefactors of desorption were 1.5 decades off, mostly too high, which only just passes, but is no better than guessing one value for all. The 16 free-energy barriers to a first reaction on metals were 26% off, mostly too low, which misses (rev-vdW-DF2 was 26% off, mostly too low, and misses). The 14 free-energy barriers to a layer's decomposition on metals were 51% off, mostly too high, which misses, and is no better than guessing one value for all (rev-vdW-DF2 was 50% off, and misses). The worst was four times too high, in a perfect layer that left its fragments no free site, and 3 more layers gave no value. The 10 chances that a precursor reacts at a collision were 4.2 decades off, too high in 8, which misses, and is no better than guessing one value for all (rev-vdW-DF2 was 4.0 decades off, too high in 8, and misses). About half of those references are our estimates from the dose that saturates a face, whereas the calculation is for its best site. The 12 chances that H₂ or CH₄ reacts at a collision with a metal were 1.6 decades off, too high in 12, which passes (rev-vdW-DF2 was 1.0 decades off, too high in 10, and passes). The 43 full layers' densities were 27% off, which misses. On metals the outcome was right for 42 of 43 molecules that react on heating, and 18 of 27 that leave whole, which misses. Another 5 of its slowest cases hadn't ended. No rate was checked for a precursor of Mo, Ru or Hf, on a native oxide, or for any precursor on a layer. The SiO₂ slab isn't in its lowest form. The values here count from the slab as it was prepared, unless they say otherwise.", "definitions": "Energies are electronic ones, in eV, with no zero-point term. A binding energy, a top and a reaction energy count from the surface and the molecule apart, and are negative where they lie lower. A reaction's top is its highest saddle, or what stands in for one, and its products may lie higher still. Its barrier is that top above the whole molecule's bound state, as it's given. No barrier was searched between that state and the gas or a path's start, so the desorption barrier is taken as the binding's size. A reaction's values are those of the site where its path was followed, and its product may lie lower at another. A table of the fastest reaction's rates takes each method's own fastest at each temperature. But on a layer each reaction's way in from the gas was followed too, and gives the top where it's the harder step. A layer's loss counts from the intact layer, with any co-reactant apart. It's that of one of the better-held molecules, so a weaker one may go sooner, and the last ones later. A method that has no value for it is given r²SCAN+rVV10's in the fates. Those and the uptakes are a freshly dosed layer's, before any co-reactant. A star marks what is bound to the surface, and ·H a molecule or ligand that has taken up a hydrogen.", "rates": {"about": "Rates are by transition-state theory, from each named method's energies on r²SCAN+rVV10's structures, with a value for each temperature. The spread is the range of the methods' logarithms. rev-vdW-DF2 and optB88-vdW are close kin, so their agreement shows little. Gases are ideal, with their translation, rigid rotation, symmetry number and spin. Calculated vibrations are r²SCAN+rVV10's harmonic ones, of the whole molecule and of the surface's light atoms that it engages. A small imaginary one counts as real, and any under 50 cm⁻¹ is raised to that. Estimated vibrations come from a rule of ours, which turns a gas's rigid motions into soft vibrations and is fitted to calculated ones, so their prefactors are only typical ones. On 919 calculated states, most of them outside that fit, it misses the free energy's thermal part by 12% on average (about 13-fold in a rate at 280 °C), and by far more with bulky ligands, so it's shifted to match a like calculated state where there is one. For a bulky precursor that is bonded or reacting on an insulator's layer, that shift instead comes from fits of ours to how tightly its structure is held, made on about 4,000 calculated states. With each face left out in turn, they miss those states' thermal part by 5% on average (about threefold in a rate at 250 °C). They're less sure in the most crowded states, and at a top that is no saddle. On a conductor's layer the same fits are used, and are less sure, since they were made on insulators. They're corrected there by half of their mean miss on the clean face, for that precursor or else for others. Every site is taken to cover 0.2 nm², to match the calculated one, to ignore its neighbours and to trap each molecule that strikes it while it's empty. Desorption follows from that by detailed balance. “At once” marks a constant over kT/h, about 10¹³ s⁻¹, where this theory fails and no spread is given. A reaction's rate is how fast an unreacted site is converted for good, if that were its only reaction. A product can fall back until its by-product leaves, or until a further step uses it up, which is assumed to take a second. Only the time that a site spends unreacted is counted, so a rate can exceed that step's. A layer's group that leaves as a molecule counts as lost only once it's in the gas. An H atom that splits off an arriving molecule on a metal is assumed not to return. The rate includes the wait for a molecule, so it can't exceed the collisions, and methods that all reach that limit may still differ on the barrier. Tunnelling, other conformers and a weakly bound molecule's free gliding are left out, so the spread isn't the whole error. These are single steps on an ideal face, and not rates of growth.", "celsius": [150, 250, 350], "pressures_Pa": {"precursor": 10, "inhibitor": 100, "co-reactant": 100}}, "surfaces": {"Cu(111)": {"is": "bare Cu(111)", "work_function_eV": {"r²SCAN+rVV10": 4.94}}, "SiO₂": {"is": "amorphous SiO₂ with 4.1 OH per nm²", "note": "This is one patch of 1.5 nm² of one glass, whose sites differ from each other and from other patches'. It has strained small rings, and hollows about 5 Å deep.", "slab's_band_edges_from_the_vacuum_eV": {"r²SCAN+rVV10": {"highest_filled": -8.15, "lowest_empty": -1.93}, "HSE06-D3(BJ)": {"highest_filled": -9.09, "lowest_empty": -1.75}}}}, "precursor_on_the_clean_surfaces": {"Cu(111)": {"cell": "1.48 nm², 108 atoms before the gas, 3×3 k-points and 510 eV", "whole_molecule": {"held_by": "3 bonds between its Al and the face's Cu", "shortest_distances_Å": {"its Al to the face's Cu": 2.73}, "its_most_stretched_bond": "Al–C, by 3%", "bader_charge_of_the_bound_molecule_e": 0.01, "binding_energy_eV": {"r²SCAN+rVV10": -1.83, "rev-vdW-DF2": -1.35, "optB88-vdW": -1.56, "spread": "0.48 eV (26%)"}, "vibrations": "calculated", "desorption": {"log10_prefactor_per_second_at_250_C": 18.6, "log10_rate_constant_per_second": {"r²SCAN+rVV10": [-3.7, 0.6, 3.5], "rev-vdW-DF2": [2.1, 5.3, 7.4], "optB88-vdW": [-0.4, 3.2, 5.7], "spread": [5.8, 4.7, 3.9]}}}, "fastest_reaction_by_r²SCAN+rVV10_at_250_C": {"equation": "Al(iBu)₃ → AlC₈H₁₈* + C₄H₈* + H*, in which further bonds part too", "doubts": ["Some of these results are doubtful; see the notes after them."], "sort": "scission of one of its C–H bonds", "lengths_at_its_top_Å": {"C–H, parting": 1.76}, "bader_charge_of_the_gas's_atoms_at_its_end_e": 0.2, "vibrations": "calculated", "log10_prefactor_per_second_at_250_C": 12.4, "notes_on_the_results": {"doubts": ["By r²SCAN+rVV10 at 250 °C its H could return within a second, so its rate holds only if that H is carried off.", "Another proposed path, which might be lower, came to nothing in DFT.", "Bonds other than its own changed too, and the energies include that.", "Its reaction energy is that of a lower form of the product, to which no way was calculated."]}}, "other_reactions": [{"equation": "Al(iBu)₃ → Al(iBu)₂* + iBu*", "notes_on_the_results": {"doubts": ["At 250 °C its product mostly falls back."]}}]}, "SiO₂": {"cell": "1.45 nm², 101 atoms before the gas, 1×1 k-points and 540 eV", "whole_molecule": {"held_by": "1 bond between its Al and the face's O", "shortest_distances_Å": {"its Al to the face's O": 1.99}, "bader_charge_of_the_bound_molecule_e": 0.05, "binding_energy_eV": {"r²SCAN+rVV10": -1.5, "rev-vdW-DF2": -1.31, "optB88-vdW": -1.67, "HSE06-D3(BJ)": -1.55, "ωB97M-V": -1.51, "spread": "0.36 eV (24%)"}, "vibrations": "calculated", "desorption": {"log10_prefactor_per_second_at_250_C": 19.5, "log10_rate_constant_per_second": {"r²SCAN+rVV10": [2.7, 5.9, 8.1], "rev-vdW-DF2": [4.9, 7.7, 9.6], "optB88-vdW": [0.6, 4.2, 6.7], "HSE06-D3(BJ)": [2.0, 5.4, 7.6], "ωB97M-V": [2.5, 5.8, 7.9], "spread": [4.3, 3.5, 2.9]}}}, "fastest_reaction_by_r²SCAN+rVV10_at_250_C": {"equation": "O–H* + Al(iBu)₃ → O–Al(iBu)₂* + isobutane", "sort": "exchange of its iBu with the face's O–H", "lengths_at_its_top_Å": {"O–H, parting": 1.12, "Al–C, parting": 2.11, "H–C, forming": 1.51, "Al–O, forming": 1.93}, "reaction_energy_with_the_by_product_in_the_gas_eV": {"r²SCAN+rVV10": -2.65, "rev-vdW-DF2": -2.52, "optB88-vdW": -2.78, "HSE06-D3(BJ)": -2.7, "ωB97M-V": -2.64, "spread": "0.26 eV (10%)"}, "the_same_with_the_product_settled_to_a_lower_form_which_the_rates_do_not_use_eV": {"r²SCAN+rVV10": -2.78, "rev-vdW-DF2": -2.63, "optB88-vdW": -2.92, "HSE06-D3(BJ)": -2.82, "ωB97M-V": -2.76, "spread": "0.29 eV (10%)"}, "desorption_barrier_of_the_by_product_eV": {"r²SCAN+rVV10": 0.32, "rev-vdW-DF2": 0.31, "optB88-vdW": 0.43, "HSE06-D3(BJ)": 0.36, "ωB97M-V": 0.34, "spread": "0.12 eV (38%)"}, "vibrations": "calculated", "log10_prefactor_per_second_at_250_C": 11.7}, "other_reactions": [{"equation": "Al(iBu)₃ → AlC₈H₁₈* + C₄H₉*", "doubts": ["Some of these results are doubtful; see the notes after them."], "notes_on_the_results": {"doubts": ["Its reaction energy is that of a lower form of the product, to which no way was calculated."]}}]}}, "inhibitor_on_the_clean_surfaces": {"Cu(111)": {"cell": "0.88 nm², 64 atoms before the gas, 4×4 k-points and 510 eV", "whole_molecule": {"held_by": "1 bond between its S and the face's Cu", "shortest_distances_Å": {"its S to the face's Cu": 2.34}, "bader_charge_of_the_bound_molecule_e": 0.05, "binding_energy_eV": {"r²SCAN+rVV10": -1.14, "rev-vdW-DF2": -0.9, "optB88-vdW": -1.0, "spread": "0.24 eV (21%)"}, "vibrations": "calculated", "desorption": {"log10_prefactor_per_second_at_250_C": 17.3, "log10_rate_constant_per_second": {"r²SCAN+rVV10": [4.6, 7.0, 8.7], "rev-vdW-DF2": [7.4, 9.3, 10.6], "optB88-vdW": [6.3, 8.4, 9.9], "spread": [2.8, 2.3, 1.9]}}}, "fastest_reaction_by_r²SCAN+rVV10_at_250_C": {"equation": "BuSH → SBu* + H*, by S–H scission", "doubts": ["Some of these results are doubtful; see the notes after them."], "sort": "scission of its S–H bond", "lengths_at_its_top_Å": {"S–H, parting": 1.67}, "bader_charge_of_the_gas's_atoms_at_its_end_e": -0.68, "vibrations": "calculated", "log10_prefactor_per_second_at_250_C": 13.1, "notes_on_the_results": {"doubts": ["Its reaction energy is that of a lower form of the product, to which no way was calculated."]}}, "other_reactions": [{"equation": "BuSH → SH* + C₄H₉*", "doubts": ["Some of these results are doubtful; see the notes after them."], "notes_on_the_results": {"doubts": ["At 250 °C its product mostly falls back.", "Its reaction energy is that of a lower form of the product, to which no way was calculated."]}}]}, "SiO₂": {"cell": "1.45 nm², 101 atoms before the gas, 1×1 k-points and 540 eV", "whole_molecule": {"held_by": "2 hydrogen bonds between its S and the face's H", "shortest_distances_Å": {"its S to the face's H": 2.17}, "bader_charge_of_the_bound_molecule_e": 0.09, "binding_energy_eV": {"r²SCAN+rVV10": -0.94, "rev-vdW-DF2": -0.9, "optB88-vdW": -1.14, "HSE06-D3(BJ)": -1.03, "ωB97M-V": -0.94, "spread": "0.24 eV (26%)"}, "vibrations": "calculated", "desorption": {"log10_prefactor_per_second_at_250_C": 17.4, "log10_rate_constant_per_second": {"r²SCAN+rVV10": [7.6, 9.5, 10.8], "rev-vdW-DF2": [8.1, 9.9, 11.1], "optB88-vdW": [5.2, 7.5, 9.1], "HSE06-D3(BJ)": [6.5, 8.6, 10.0], "ωB97M-V": [7.6, 9.5, 10.8], "spread": [2.9, 2.4, 2.0]}}}, "fastest_reaction_by_r²SCAN+rVV10_at_250_C": {"equation": "OH* + BuSH → SBu* + H₂O", "sort": "condensation of its S–H with the face's O–H group", "lengths_at_its_top_Å": {"S–H, parting": 1.68, "Si–O, parting": 1.74, "H–O, forming": 1.16, "Si–S, forming": 2.47}, "desorption_barrier_of_the_by_product_eV": {"r²SCAN+rVV10": 0.2, "rev-vdW-DF2": 0.06, "optB88-vdW": 0.13, "HSE06-D3(BJ)": 0.06, "ωB97M-V": 0.17, "spread": "0.14 eV (70%)"}, "vibrations": "calculated", "log10_prefactor_per_second_at_250_C": 11.9}, "other_reactions": [{"equation": "BuSH → SBu* + H*, by S–H scission, opening one of the face's Si–O bonds", "notes_on_the_results": {"doubts": ["At 250 °C its product mostly falls back.", "A path with a saddle 0.12 eV lower was passed over, for its poorer product or its other stages."]}}]}}, "inhibitor_layers": {"Cu(111)": {"form": "a layer of C₄H₉S from BuSH, held by S–Cu bonds (BuSH → C₄H₉S* + ½ H₂)", "molecules_in_the_cell": 9, "molecules_per_nm2": 6.1, "height_Å": 7.9, "bonds_to_the_face": {"S–Cu": {"for_each_molecule": 3.0, "mean_Å": 2.31}}, "share_of_the_face_hidden_from_above": 0.97, "widest_opening_from_above_Å": 0.4, "widest_opening_with_one_missing_Å": 2.2, "energy_of_adding_the_first_eV": {"r²SCAN+rVV10": -1.59, "rev-vdW-DF2": -1.2, "optB88-vdW": -1.23, "spread": "0.39 eV (25%)"}, "loss_by_heat": {"equation": "C₄H₉S* → C₄H₉* + S*", "doubts": ["Some of these results are doubtful; see the notes after them."], "reaction_energy_eV": {"r²SCAN+rVV10": 1.39, "rev-vdW-DF2": 1.29, "optB88-vdW": 1.25, "spread": "0.14 eV (10%)"}, "vibrations": "calculated and estimated", "log10_rate_of_crossing_its_top_per_molecule_per_second": {"r²SCAN+rVV10": [-5.1, -1.6, 0.7], "rev-vdW-DF2": [-3.7, -0.5, 1.7], "optB88-vdW": [-3.4, -0.3, 1.9], "spread": [1.7, 1.3, 1.2]}, "notes_on_the_results": {"doubts": ["By r²SCAN+rVV10 at 250 °C its product mostly falls back, so its rate of crossing is an upper limit on its decomposing by this path.", "In C₄H₉S* → C₄H₉* + S* nothing was followed to the gas. Its products lie where the path ended, which may be far above their lowest places. So the molecule may decompose nearly as fast as it crosses that top."]}}, "loss_by_H₂O": {"equation": "C₄H₉S* + H₂O → BuSH + OH*", "doubts": ["Some of these results are doubtful; see the notes after them."], "reaction_energy_with_the_by_product_in_the_gas_eV": {"r²SCAN+rVV10": 1.75, "rev-vdW-DF2": 1.65, "optB88-vdW": 1.76, "spread": "0.11 eV (6%)"}, "the_same_with_the_product_settled_to_a_lower_form_which_the_rates_do_not_use_eV": {"r²SCAN+rVV10": 1.51, "rev-vdW-DF2": 1.42, "optB88-vdW": 1.52, "spread": "0.10 eV (7%)"}, "vibrations": "calculated", "notes_on_the_results": {"doubts": ["A stretch of its way has no located saddle, and a higher one may lie there.", "This is of H₂O's binding. No bound state of the whole molecule was found."]}}}, "SiO₂": {"form": "a layer of C₄H₉S from BuSH, held by S–Si bonds, in place of some of the face's OH (BuSH + OH* → C₄H₉S* + H₂O)", "molecules_in_the_cell": 5, "molecules_per_nm2": 3.4, "height_Å": 3.5, "bonds_to_the_face": {"S–Si": {"for_each_molecule": 1.0, "mean_Å": 2.11}}, "share_of_the_face_hidden_from_above": 0.94, "widest_opening_from_above_Å": 1.6, "widest_opening_with_one_missing_Å": 2.4, "face's_protons_left_in_the_cell": {"O–H": 1}, "energy_of_adding_the_first_eV": {"r²SCAN+rVV10": 0.24, "rev-vdW-DF2": 0.19, "optB88-vdW": 0.06, "HSE06-D3(BJ)": 0.06, "ωB97M-V": 0.2, "spread": "0.18 eV (75%)"}, "notes_on_the_results": {"doubts": ["By r²SCAN+rVV10 this form wouldn't be taken up in 100 s at 100 Pa and then stay for a second, between 100 and 300 °C, so the layer may not form.", "At 200 °C, with the inhibitor at 100 Pa and what it gives off at 0.1 Pa, this layer's free energy is about 1.7 eV a cell above that of the clean face, by r²SCAN+rVV10 and a lone molecule's thermal terms. So it would fill only with more of the inhibitor, or less of that gas."]}}}, "precursor_on_a_full_layer": {"Cu(111)": {"note": "These take the layer as given, though r²SCAN+rVV10 doesn't show it to stay at 350 °C.", "cell": "1.48 nm², with 234 atoms in the slab and its layer, 2×2 k-points and a cutoff of 510 eV", "whole_molecule": {"held_by": "no bond or hydrogen bond, going by distances", "shortest_distances_Å": {"its Al to an inhibitor's H": 2.48}, "height_of_its_Al_above_the_undisturbed_layer's_highest_heavy_atom_Å": 3.0, "bader_charge_of_the_bound_molecule_e": 0.0, "binding_energy_eV": {"r²SCAN+rVV10": -0.59, "rev-vdW-DF2": -0.57, "optB88-vdW": -0.89, "spread": "0.32 eV (54%)"}, "vibrations": "estimated", "desorption": {"log10_rate_constant_per_second": {"r²SCAN+rVV10": ["at once", "at once", "at once"], "rev-vdW-DF2": ["at once", "at once", "at once"], "optB88-vdW": [10.2, 12.0, "at once"]}}}}, "SiO₂": "It wasn't calculated, since this layer isn't shown to stay at any of these temperatures, by any of the methods."}, "precursor_on_a_layer_with_one_molecule_missing": {"Cu(111)": {"note": "These take the layer as given, though r²SCAN+rVV10 doesn't show it to stay at 350 °C.", "cell": "1.48 nm², with 220 atoms in the slab and its layer, 2×2 k-points and a cutoff of 510 eV", "whole_molecule": {"held_by": "no bond or hydrogen bond, going by distances", "shortest_distances_Å": {"its Al to an inhibitor's H": 2.59}, "height_of_its_Al_above_the_undisturbed_layer's_highest_heavy_atom_Å": 2.6, "bader_charge_of_the_bound_molecule_e": 0.01, "binding_energy_eV": {"r²SCAN+rVV10": -0.74, "rev-vdW-DF2": -0.66, "optB88-vdW": -1.01, "spread": "0.35 eV (47%)"}, "vibrations": "estimated", "desorption": {"log10_rate_constant_per_second": {"r²SCAN+rVV10": [12.0, "at once", "at once"], "rev-vdW-DF2": ["at once", "at once", "at once"], "optB88-vdW": [8.7, 10.8, 12.1]}}}, "fastest_reaction_by_r²SCAN+rVV10_at_250_C": {"equation": "Al(iBu)₃ → C₁₂H₂₆Al* + H*, by C–H scission", "doubts": ["Some of these results are doubtful; see the notes after them."], "sort": "scission of one of its C–H bonds", "lengths_at_its_top_Å": {"C–H, parting": 1.79}, "reaction_energy_eV": {"r²SCAN+rVV10": 1.09, "rev-vdW-DF2": 1.17, "optB88-vdW": 0.67, "spread": "0.50 eV (46%)"}, "vibrations": "estimated", "log10_prefactor_per_second_at_250_C": 11.3, "notes_on_the_results": {"doubts": ["By r²SCAN+rVV10 at 250 °C its H could return within a second, so its rate holds only if that H is carried off."]}}}, "SiO₂": "It wasn't calculated, since this layer isn't shown to stay at any of these temperatures, by any of the methods."}, "comparison": {"about": "These are calculated steps on ideal slabs, and no forecast of whether or where a film grows, even where the methods agree. A rule that we built on such steps called 22 of 50 published cases of selective deposition rightly (44%), where always saying “no selectivity” gets 25. What follows comes from the same states as the rates above. The precursor's uptake is how often an empty site gains it for at least a second. Where the bound molecule stays that long, every collision is assumed to count, less any that a calculated saddle before that state turns back. Otherwise it's the collisions times the chance of its likeliest reaction that leaves its central atom there. It has a range where a product can fall back or carry that atom off, or where the whole molecule, if it ignored its neighbours, would fill most sites but leaves within a second, as the further step that uses that state up takes a second or no time. Where r²SCAN+rVV10 has a by-product leave within that second, its calculated exit is the further step, and gives no range. By our own criterion the inhibitor stays where a lone molecule takes the layer's form within 100 s at 100 Pa, and then can't return to the gas within a second. A form that loses an H to a metal, or an acidic one to a bare metallic nitride's N or a metal's adsorbed O (whose hop to the metal is assumed), stays instead unless it's over 0.2 eV uphill in free energy, with that H adsorbed or gone as H₂ at 0.1 Pa, and always where we lack the H's energy. The layer is then taken to be complete, unless heat removes one of its molecules, or takes one over the top of a scission on a metal (other than a β hydrogen's), within a second, which may only thin it, and the precursor then has no rate. Nor has it where a form that wouldn't last crosses such a top, or loses one of two fragments other than H, sooner than it returns to the gas. Otherwise, where no form stays the surface is taken to be clean, though a few molecules may still break there, and where only another form does, whose layer wasn't calculated, the precursor has no rate. A layer is full by our own cut-off on what a further molecule gains, and a missing molecule's site is as it was before the inhibitor came. Further bonds, cross-links and reactions of a molecule's leftover ligands are left out, and only a few sorts of loss were searched. A form that has given off a by-product is assumed not to return, though on a hydroxylated oxide it might, by taking a neighbouring OH's proton.", "the_inhibitor's_fate": {"Cu(111)": {"r²SCAN+rVV10": ["stays", "stays", "may decompose"], "rev-vdW-DF2": ["stays", "stays", "may decompose"], "optB88-vdW": ["stays", "stays", "thins or decomposes"]}, "SiO₂": {"r²SCAN+rVV10": ["reacts too slowly to stay", "reacts too slowly to stay", "reacts too slowly to stay"], "rev-vdW-DF2": ["reacts too slowly to stay", "reacts too slowly to stay", "reacts too slowly to stay"], "optB88-vdW": ["reacts too slowly to stay", "reacts too slowly to stay", "reacts too slowly to stay"], "HSE06-D3(BJ)": ["reacts too slowly to stay", "reacts too slowly to stay", "reacts too slowly to stay"], "ωB97M-V": ["reacts too slowly to stay", "reacts too slowly to stay", "reacts too slowly to stay"]}}, "log10_of_the_precursor's_uptake_on_Cu(111)_over_that_on_SiO₂": {"without the inhibitor": {"r²SCAN+rVV10": [0.0, 0.0, 0.0], "rev-vdW-DF2": [0.0, -0.5, "-0.9 to 0.4"], "optB88-vdW": [0.0, 0.0, -0.3], "spread": [0.0, 0.5]}}, "at_250_C": {"the inhibitor": "By r²SCAN+rVV10, on Cu(111) the inhibitor stays, and on SiO₂ it reacts too slowly to stay. On Cu(111) heat breaks up a better-held molecule of the layer in very roughly 10^2 s (C₄H₉S* → C₄H₉* + S*, +1.4 eV), though its fragments lie so high, where its path ended, that they would nearly always rejoin. What that leaves can differ from the calculated gap.", "without the inhibitor": "By r²SCAN+rVV10, on Cu(111) the precursor is taken up by reacting (Al(iBu)₃ → AlC₈H₁₈* + C₄H₈* + H*, in which further bonds part too), at about 10^4 s⁻¹. On Cu(111) that holds only if the H that it loses doesn't return. On SiO₂ the precursor is taken up by reacting (O–H* + Al(iBu)₃ → O–Al(iBu)₂* + isobutane), at about 10^4 s⁻¹. Its calculated uptake is within tenfold on the two by all 3 methods. It's over 1 s⁻¹ on both by all 3 methods."}}, "run_times": {"about": "Measured hours of all the calculations that this pair draws on, most of which other records share. A card is a GPU.", "programs": ["dft", "dft", "PET-MAD-S 1.6.0", "dft-python", "simple-dftd3 1.7"], "r²SCAN+rVV10": {"core_hours": 2667.3}, "rev-vdW-DF2": {"core_hours": 276.09}, "optB88-vdW": {"core_hours": 280.58}, "HSE06-D3(BJ)": {"core_hours": 15.3, "card_hours": 0.09}, "ωB97M-V": {"core_hours": 46.47, "card_hours": 0.15}, "searches, and other runs": {"core_hours": 1178.3, "card_hours": 0.25}}}